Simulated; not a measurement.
{"series": "Capture at the (-1/-2) level of v_C in diamond, alone and with a neighbouring defect", "what_changes": "the neighbour", "about": "These values are gathered from the members' own records, and the series may have further members that aren't given here. A pair of members is compared in the methods that have both. The methods disagree on it if two put it in opposite orders, each by more than any stated margin, and it's otherwise too close to tell if one is within that margin. Signs are counted likewise. A percentage is null where the mean size is within the margin. Agreement between methods doesn't show that they're right.", "quantities": [{"quantity": "the level above the valence band, in eV", "methods_and_checks": ["DFT, in supercells of 120 to 224 sites, with the screened hybrid HSE06, r²SCAN with 1/ε∞ of exact exchange (DD-r²SCAN), the middle-range hybrid HISS and plain r²SCAN. Each has its own band edges and its own curves, along the line between the two charges' minima. A small v is a vacancy. HSE06's levels passed their lab check, missing 55 measured ones, mostly in Si, Ge and GaN, by 0.13 eV on average (10% of the gap), while HISS's and r²SCAN's failed it. HSE06's differences within a host missed by 0.14 eV, nearly their own mean size, its only three in oxides were about 0.4 eV too shallow, and no gate oxide or silicon nitride was checked."], "members": [{"member": "v_C", "HSE06": 4.79, "DD-r²SCAN": 4.99, "HISS": 5.34, "r²SCAN": 4.19}, {"member": "v_C–v_C", "note": "Its own record has further notes.", "HSE06": 3.08, "DD-r²SCAN": 3.21, "HISS": 3.52, "r²SCAN": 2.59}, {"member": "v_C–H_i", "HSE06": 4.44, "DD-r²SCAN": 4.61, "HISS": 4.92, "r²SCAN": 3.88}, {"member": "Be_C–v_C", "note": "Its own record has further notes.", "HSE06": 2.67, "DD-r²SCAN": 2.68, "HISS": 2.76, "r²SCAN": 2.32}, {"member": "B_C–v_C", "note": "Its own record has further notes.", "HSE06": 4.31, "DD-r²SCAN": 4.53, "HISS": 4.87, "r²SCAN": 3.77}, {"member": "N_C–v_C", "HSE06": 4.89, "DD-r²SCAN": 5.08, "HISS": 5.41, "r²SCAN": 4.31}, {"member": "O_C–v_C", "note": "Its own record has further notes.", "HSE06": 4.88, "DD-r²SCAN": 5.1, "HISS": 5.44, "r²SCAN": 4.33}, {"member": "Mg_C–v_C", "note": "Its own record has further notes.", "HSE06": 3.08, "DD-r²SCAN": 3.26, "HISS": 3.52, "r²SCAN": 2.51}, {"member": "Al_C–v_C", "HSE06": 2.84, "DD-r²SCAN": 2.94, "HISS": 3.14, "r²SCAN": 2.41}, {"member": "Si_C–v_C", "HSE06": 2.27, "DD-r²SCAN": 2.36, "HISS": 2.48, "r²SCAN": 1.91}, {"member": "S_C–v_C", "HSE06": 4.6, "DD-r²SCAN": 4.75, "HISS": 5.15, "r²SCAN": 4.0}, {"member": "Ge_C–v_C", "HSE06": 2.76, "DD-r²SCAN": 2.87, "HISS": 2.99, "r²SCAN": 2.38}, {"member": "Sn_C–v_C", "HSE06": 3.09, "DD-r²SCAN": 3.2, "HISS": 3.31, "r²SCAN": 2.71}], "agreement": {"margin": 0.03, "all methods": {"on_each_member's_sign": {"agree": 13, "disagree": 0}, "on_each_pair's_order": {"agree": 73, "disagree": 3, "too_close_to_tell": 2}}, "DD-r²SCAN against HSE06": {"on_each_member's_sign": {"agree": 13, "disagree": 0}, "on_each_pair's_order": {"agree": 74, "disagree": 0, "too_close_to_tell": 4}, "mean_difference": 0.145, "mean_absolute_difference_as_percent_of_the_mean_size": 3.9, "mean_absolute_difference_in_changes_between_members_as_percent_of_their_mean_size": 6.2}, "HISS against HSE06": {"on_each_member's_sign": {"agree": 13, "disagree": 0}, "on_each_pair's_order": {"agree": 74, "disagree": 0, "too_close_to_tell": 4}, "mean_difference": 0.396, "mean_absolute_difference_as_percent_of_the_mean_size": 10.8, "mean_absolute_difference_in_changes_between_members_as_percent_of_their_mean_size": 16.6}, "r²SCAN against HSE06": {"on_each_member's_sign": {"agree": 13, "disagree": 0}, "on_each_pair's_order": {"agree": 73, "disagree": 0, "too_close_to_tell": 5}, "mean_difference": -0.492, "mean_absolute_difference_as_percent_of_the_mean_size": 13.4, "mean_absolute_difference_in_changes_between_members_as_percent_of_their_mean_size": 10.0}}}, {"quantity": "the mean of the two charges' relaxation energies, in eV", "methods_and_checks": ["DFT, in supercells of 120 to 224 sites, with the screened hybrid HSE06, r²SCAN with 1/ε∞ of exact exchange (DD-r²SCAN), the middle-range hybrid HISS and plain r²SCAN. Each has its own band edges and its own curves, along the line between the two charges' minima. A small v is a vacancy. These missed their lab check: 20 in HSE06, mostly in GaN, were too large by 0.17 eV on average (53% of their mean), as an offset and not a factor, though changes within a host were good to 28%."], "members": [{"member": "v_C", "HSE06": 0.1, "DD-r²SCAN": 0.1, "HISS": 0.1, "r²SCAN": 0.1}, {"member": "v_C–v_C", "note": "Its own record has further notes. In HSE06, DD-r²SCAN and HISS v_C–v_C(-1) changes its electronic state on the way to the valence band, probably as its remaining electron hops to the carrier's atom.", "HSE06": 0.08, "DD-r²SCAN": 0.1, "HISS": 0.1, "r²SCAN": 0.07}, {"member": "v_C–H_i", "HSE06": 0.15, "DD-r²SCAN": 0.14, "HISS": 0.14, "r²SCAN": 0.13}, {"member": "Be_C–v_C", "note": "Its own record has further notes.", "HSE06": 0.11, "DD-r²SCAN": 0.14, "HISS": 0.2, "r²SCAN": 0.11}, {"member": "B_C–v_C", "note": "Its own record has further notes.", "HISS": 0.19, "r²SCAN": 0.16}, {"member": "N_C–v_C", "note": "r²SCAN's rests on an extended curve.", "HSE06": 0.11, "DD-r²SCAN": 0.11, "HISS": 0.11, "r²SCAN": 0.1}, {"member": "O_C–v_C", "note": "Its own record has further notes.", "HSE06": 0.26, "DD-r²SCAN": 0.27, "HISS": 0.3, "r²SCAN": 0.14}, {"member": "Mg_C–v_C", "note": "Its own record has further notes.", "HSE06": 0.11, "DD-r²SCAN": 0.12, "HISS": 0.2, "r²SCAN": 0.09}, {"member": "Al_C–v_C", "note": "r²SCAN's rests on an extended curve.", "HSE06": 0.06, "DD-r²SCAN": 0.1, "HISS": 0.2, "r²SCAN": 0.03}, {"member": "Si_C–v_C", "HSE06": 0.08, "DD-r²SCAN": 0.08, "HISS": 0.23, "r²SCAN": 0.05}, {"member": "S_C–v_C", "HISS": 0.22, "r²SCAN": 0.17}, {"member": "Ge_C–v_C", "HSE06": 0.05, "DD-r²SCAN": 0.06, "HISS": 0.08, "r²SCAN": 0.03}, {"member": "Sn_C–v_C", "HSE06": 0.04, "DD-r²SCAN": 0.04, "HISS": 0.04, "r²SCAN": 0.02}]}, {"quantity": "the classical barrier to capturing an electron, in eV, where the level is in the gap and the curves give one under 2.5", "methods_and_checks": ["DFT, in supercells of 120 to 224 sites, with the screened hybrid HSE06, r²SCAN with 1/ε∞ of exact exchange (DD-r²SCAN), the middle-range hybrid HISS and plain r²SCAN. Each has its own band edges and its own curves, along the line between the two charges' minima. A small v is a vacancy. These missed their lab check: half of 16 in HSE06 were 0.12 to 2.3 eV where the measured activation energy is under 0.09, so a high one doesn't show that the real capture is slow."], "members": [{"member": "v_C", "note": "HSE06's, DD-r²SCAN's, HISS's and r²SCAN's rest on an extended curve.", "r²SCAN": 0.03}, {"member": "v_C–v_C", "note": "Its own record has further notes. HSE06's is over 2.5."}, {"member": "v_C–H_i", "note": "HSE06's, DD-r²SCAN's, HISS's and r²SCAN's rest on an extended curve."}, {"member": "Be_C–v_C", "note": "Its own record has further notes. HSE06's is not found, as the level stops moving."}, {"member": "B_C–v_C", "note": "Its own record has further notes. HSE06's, DD-r²SCAN's, HISS's and r²SCAN's rest on an extended curve."}, {"member": "N_C–v_C", "note": "HSE06's, DD-r²SCAN's and HISS's rest on an extended curve.", "r²SCAN": 0.01}, {"member": "O_C–v_C", "note": "Its own record has further notes. HSE06's, DD-r²SCAN's and r²SCAN's rest on an extended curve.", "HSE06": 0.03, "DD-r²SCAN": 0.05, "HISS": 0.08, "r²SCAN": 0.03}, {"member": "Mg_C–v_C", "note": "Its own record has further notes. HSE06's is over 2.5."}, {"member": "Al_C–v_C", "note": "HSE06's is over 2.5."}, {"member": "Si_C–v_C", "note": "HSE06's is over 2.5."}, {"member": "S_C–v_C", "r²SCAN": 0.06}, {"member": "Ge_C–v_C", "note": "HSE06's is over 2.5."}, {"member": "Sn_C–v_C", "note": "HSE06's is over 2.5."}]}]}